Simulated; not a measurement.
{"material": "amorphous Si₅₉Sr₂₃Ca₁₈ oxide", "family": "silicate glasses and oxynitrides", "design": {"base": "Si", "second": "Sr", "second_percent": 23, "third": "Ca", "third_percent": 18, "fourth": null, "fourth_percent": 0, "nitrogen": 0}, "nominal_atomic_percent": {"Ca": 6.95, "O": 61.39, "Si": 22.78, "Sr": 8.88}, "method": "One cell of this glass, which learned potentials quenched from the melt and DFT then relaxed. One cell's values scatter about the glass's. Springs kept the hot anions from pairing. So fast a quench leaves more disorder than a real glass has, and the composition may really crystallise or unmix. VASP then calculated the cells in r²SCAN+rVV10 at one k-point, without spin. A cell counts as relaxed if no force is over 0.15 eV/Å. A learned potential proposes how the ions follow a strain or a field, and directions in which it slides are pinned. That can leave one cell's modulus a fifth too high. The moduli are Voigt's averages, an upper bound. Neighbours are counted within 1.32 times the cation's usual distance to its three nearest anions, and their means are over the cations. The mean bond length averages each kind of bond's median. The formation energy is from the elements' crystals and molecules, whose runs had their own cutoff and k-meshes, with no correction. The electrons' responses are plain r²SCAN's. The spectrum is of independent electrons on a finer mesh, with the empty bands raised by HSE06's shift. Tauc's line is fitted where α is 30,000 to 200,000 per cm, and no gap is given where it ends well below the cells' lowest transitions. The index is at 633 nm, from ε∞ in a finite field, with that spectrum's dispersion.", "check_against_measurements": {"summary": "Against measurements on dense films and bulk glasses of oxides and oxynitrides, this method's mean error, and its root-mean-square error in a change, were: density 1% low and 5% (45 cases); Young's modulus 18% low and 21% (29 cases); index 1% high and 3% (34 cases); dielectric constant κ 3% low and 37% (76 cases); Tauc gap 13% low and 23% (31 cases, and 1 with no value). Over amorphous materials of all sorts, they were 1% high and 2% for 50 bond lengths, and 1% high and 13% for 53 coordination numbers. No formation energy or thermal conductivity was compared.", "properties": {"density": {"bar": "met", "least_change_taken_as_resolved": "12%"}, "Young's modulus": {"bar": "missed, with an error in a change of 21% (23% among films), against a bar of 11% and 64% for predicting no change", "least_change_taken_as_resolved": "26%"}, "refractive index": {"bar": "missed, with an error in a change of 4.1% among films, against a bar of 3.5% and 19% for predicting no change", "least_change_taken_as_resolved": "7%"}, "dielectric constant κ": {"bar": "missed, with an error in a change of 37% (45% among films), against a bar of 15% and 90% for predicting no change", "least_change_taken_as_resolved": "57%"}, "Tauc gap": {"bar": "missed, with an error in a change of 23%, against a bar of 9% and 39% for predicting no change", "least_change_taken_as_resolved": "26%"}, "mean bond length": {"bar": "missed, with an error in a change of 2.7% among films, against a bar of 2% and 22% for predicting no change", "least_change_taken_as_resolved": "4%"}, "mean coordination number": {"bar": "missed, with an error in a change of 13% (15% among films), against a bar of 10% and 69% for predicting no change", "least_change_taken_as_resolved": "17%"}}}, "atoms_in_the_cell": {"Ca": 7, "O": 62, "Si": 23, "Sr": 9}, "density_g_per_cm3": 3.133, "youngs_modulus_gpa": 68.927, "mean_coordination": 5.103, "mean_bond_length_angstrom": 2.129, "formation_energy_ev_per_atom": -3.164, "static_dielectric_constant": 8.483, "refractive_index": 1.618, "tauc_gap_ev": 6.207, "bulk_modulus_gpa": 47.856, "shear_modulus_gpa": 27.353, "electronic_dielectric_constant": 2.579, "hse06_gap_between_levels_at_gamma_ev": 5.788, "failures": [], "structure_from_the_learned_potential": {"cubic_cell_side_angstrom": 11.357, "positions_angstrom": {"Ca": [[7.911, 10.433, 7.62], [7.277, 5.966, 4.814], [6.714, 10.623, 0.098], [10.042, 7.459, 7.058], [8.845, 4.238, 1.753], [6.549, 8.939, 3.419], [10.754, 5.139, 9.414]], "O": [[0.923, 2.04, 3.993], [8.466, 2.035, 0.507], [8.582, 5.859, 6.64], [7.008, 8.533, 5.646], [0.885, 9.43, 1.387], [4.405, 8.89, 2.354], [10.444, 4.674, 0.287], [2.956, 6.193, 6.701], [4.653, 4.394, 7.721], [1.664, 4.458, 1.484], [7.19, 1.466, 4.44], [7.175, 4.628, 8.496], [4.195, 0.511, 9.166], [0.922, 1.518, 8.682], [1.238, 3.961, 9.816], [1.668, 7.334, 2.695], [2.843, 8.056, 0.354], [3.148, 11.313, 6.169], [5.318, 10.832, 4.577], [6.857, 0.107, 9.39], [9.659, 9.355, 8.523], [5.596, 6.494, 3.368], [6.379, 8.571, 8.27], [9.437, 6.999, 9.454], [5.691, 0.014, 7.093], [4.474, 0.525, 0.438], [4.221, 6.632, 9.051], [9.69, 3.788, 7.977], [10.909, 7.523, 4.356], [5.223, 8.958, 11.103], [1.807, 3.831, 6.162], [11.0, 5.584, 2.654], [5.361, 3.875, 10.28], [11.123, 1.919, 10.927], [4.579, 9.106, 6.396], [1.525, 5.853, 4.689], [5.986, 2.29, 8.212], [1.832, 9.353, 7.389], [4.763, 1.582, 3.174], [10.356, 0.241, 3.854], [2.5, 1.943, 10.802], [0.64, 6.725, 0.442], [2.382, 10.653, 10.49], [7.732, 3.418, 6.193], [8.355, 7.544, 3.582], [6.946, 5.238, 1.226], [8.028, 8.881, 10.749], [4.884, 6.666, 0.849], [10.184, 11.284, 0.874], [9.637, 9.459, 5.036], [10.431, 2.272, 2.091], [0.438, 10.979, 5.972], [10.59, 9.068, 10.931], [0.351, 5.969, 7.2], [9.698, 2.617, 4.587], [7.658, 3.969, 3.654], [4.55, 4.374, 2.029], [6.659, 11.107, 2.443], [2.234, 9.528, 4.589], [9.903, 9.097, 2.306], [9.407, 0.321, 6.464], [5.418, 6.657, 6.591]], "Si": [[1.556, 5.371, 6.35], [4.398, 8.227, 0.885], [4.641, 10.728, 6.052], [0.552, 6.525, 3.602], [5.971, 8.206, 6.79], [0.308, 5.207, 1.14], [6.025, 0.679, 3.601], [1.469, 7.912, 1.167], [8.048, 2.835, 4.71], [10.259, 10.952, 5.348], [1.888, 10.183, 6.012], [5.785, 3.782, 8.75], [1.086, 2.379, 10.02], [4.283, 5.954, 7.613], [5.57, 5.624, 1.981], [5.675, 0.773, 8.573], [10.77, 1.802, 3.602], [9.352, 8.541, 9.923], [3.369, 0.55, 10.618], [8.377, 4.417, 7.344], [9.657, 8.409, 3.761], [10.661, 9.768, 1.047], [9.985, 1.563, 0.667]], "Sr": [[6.708, 6.844, 10.198], [3.543, 7.544, 4.489], [3.232, 4.838, 10.982], [2.776, 3.485, 3.623], [5.933, 2.601, 0.974], [11.326, 2.397, 6.718], [0.418, 10.611, 8.987], [3.741, 9.079, 9.077], [3.14, 11.006, 2.591]]}}, "structure_relaxed_by_dft": {"cubic_cell_side_angstrom": 11.278, "positions_angstrom": {"Ca": [[7.857, 10.326, 7.537], [7.216, 5.883, 4.795], [6.701, 10.556, 0.116], [10.045, 7.457, 7.0], [8.782, 4.283, 1.718], [6.505, 8.849, 3.361], [10.685, 5.105, 9.311]], "O": [[0.908, 1.995, 3.95], [8.398, 2.062, 0.442], [8.562, 5.881, 6.601], [6.931, 8.477, 5.583], [0.887, 9.401, 1.422], [4.328, 8.834, 2.334], [10.38, 4.618, 0.247], [2.945, 6.136, 6.656], [4.597, 4.319, 7.715], [1.67, 4.431, 1.469], [7.103, 1.424, 4.483], [7.121, 4.646, 8.437], [4.19, 0.55, 9.11], [0.986, 1.52, 8.591], [1.261, 3.978, 9.712], [1.676, 7.274, 2.652], [2.797, 8.04, 0.281], [3.095, 11.209, 6.172], [5.242, 10.694, 4.55], [6.847, 0.076, 9.325], [9.59, 9.3, 8.485], [5.569, 6.472, 3.347], [6.377, 8.484, 8.232], [9.374, 6.936, 9.407], [5.651, 11.27, 7.04], [4.479, 0.54, 0.462], [4.199, 6.577, 9.016], [9.604, 3.736, 7.909], [10.86, 7.483, 4.336], [5.206, 8.906, 11.02], [1.838, 3.759, 6.102], [10.91, 5.546, 2.618], [5.365, 3.78, 10.239], [11.075, 1.911, 10.812], [4.514, 8.995, 6.414], [1.53, 5.789, 4.643], [6.039, 2.265, 8.124], [1.727, 9.263, 7.37], [4.689, 1.551, 3.2], [10.209, 0.251, 3.798], [2.522, 1.989, 10.743], [0.614, 6.694, 0.416], [2.369, 10.617, 10.45], [7.632, 3.512, 6.091], [8.307, 7.429, 3.55], [6.92, 5.306, 1.174], [8.004, 8.811, 10.758], [4.781, 6.612, 0.843], [10.103, 11.235, 0.847], [9.533, 9.387, 5.02], [10.348, 2.297, 2.05], [0.402, 10.917, 5.902], [10.559, 9.002, 10.865], [0.347, 5.883, 7.138], [9.604, 2.634, 4.541], [7.52, 3.881, 3.537], [4.558, 4.325, 2.021], [6.627, 11.035, 2.442], [2.195, 9.431, 4.572], [9.812, 9.05, 2.301], [9.305, 0.364, 6.416], [5.41, 6.559, 6.562]], "Si": [[1.563, 5.297, 6.293], [4.342, 8.185, 0.858], [4.581, 10.608, 6.032], [0.562, 6.473, 3.565], [5.939, 8.116, 6.76], [0.313, 5.168, 1.103], [5.952, 0.641, 3.615], [1.451, 7.879, 1.135], [7.948, 2.813, 4.654], [10.142, 10.893, 5.302], [1.83, 10.093, 5.991], [5.775, 3.733, 8.705], [1.122, 2.395, 9.924], [4.258, 5.886, 7.58], [5.536, 5.607, 1.957], [5.675, 0.764, 8.51], [10.668, 1.805, 3.556], [9.3, 8.476, 9.882], [3.375, 0.584, 10.565], [8.321, 4.435, 7.286], [9.58, 8.335, 3.744], [10.582, 9.724, 1.052], [9.914, 1.594, 0.619]], "Sr": [[6.688, 6.779, 10.167], [3.529, 7.462, 4.454], [3.254, 4.773, 10.904], [2.795, 3.424, 3.589], [5.934, 2.556, 1.032], [11.252, 2.371, 6.655], [0.384, 10.58, 8.989], [3.68, 9.007, 9.035], [3.036, 10.923, 2.584]]}}, "run_times": ["melt and quench on the learned potential PET-MAD-S 1.6 (with VASP's single points, to correct its pressure), 5 runs (101 atoms): 7,152 to 7,982 s each on 4 vCPUs (AMD EPYC).", "r²SCAN+rVV10 relaxation in VASP, 6 runs (101 atoms): 287 to 1,541 s each on 16 vCPUs (AMD EPYC, Intel Xeon).", "r²SCAN response to a field in VASP, 4 runs (101 atoms): 1,671 to 2,883 s each on 16 vCPUs (AMD EPYC).", "r²SCAN+rVV10 force constants in VASP, 4 runs (101 atoms): 748 to 1,054 s each on 16 vCPUs (AMD EPYC).", "r²SCAN+rVV10 elastic constants in VASP, 6 runs (101 atoms): 783 to 1,228 s each on 16 vCPUs (AMD EPYC, Intel Xeon).", "HSE06 levels in VASP, 4 runs (101 atoms): 195 to 276 s each on 16 vCPUs (AMD EPYC).", "r²SCAN optical spectrum in VASP, 4 runs (101 atoms): 555 to 1,266 s each on 16 vCPUs (AMD EPYC).", "melt and quench on the learned potential PET-MAD-S 1.6 (101 atoms): 3,218 s on 4 vCPUs (Intel Xeon)."]}